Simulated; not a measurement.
{"material": "amorphous Si₇₂Al₂₈ oxide", "family": "silicate glasses and oxynitrides", "design": {"base": "Si", "second": "Al", "second_percent": 28, "third": null, "third_percent": 0, "fourth": null, "fourth_percent": 0, "nitrogen": 0}, "nominal_atomic_percent": {"Al": 9.79, "O": 65.03, "Si": 25.17}, "method": "One cell of this glass, which learned potentials quenched from the melt and DFT then relaxed. One cell's values scatter about the glass's. Springs kept the hot anions from pairing. So fast a quench leaves more disorder than a real glass has, and the composition may really crystallise or unmix. VASP then calculated the cells in r²SCAN+rVV10 at one k-point, without spin. A cell counts as relaxed if no force is over 0.15 eV/Å. A learned potential proposes how the ions follow a strain or a field, and directions in which it slides are pinned. That can leave one cell's modulus a fifth too high. The moduli are Voigt's averages, an upper bound. Neighbours are counted within 1.32 times the cation's usual distance to its three nearest anions, and their means are over the cations. The mean bond length averages each kind of bond's median. The formation energy is from the elements' crystals and molecules, whose runs had their own cutoff and k-meshes, with no correction. The electrons' responses are plain r²SCAN's. The spectrum is of independent electrons on a finer mesh, with the empty bands raised by HSE06's shift. Tauc's line is fitted where α is 30,000 to 200,000 per cm, and no gap is given where it ends well below the cells' lowest transitions. The index is at 633 nm, from ε∞ in a finite field, with that spectrum's dispersion.", "check_against_measurements": {"summary": "Against measurements on dense films and bulk glasses of oxides and oxynitrides, this method's mean error, and its root-mean-square error in a change, were: density 1% low and 5% (45 cases); Young's modulus 18% low and 21% (29 cases); index 1% high and 3% (34 cases); dielectric constant κ 3% low and 37% (76 cases); Tauc gap 13% low and 23% (31 cases, and 1 with no value). Over amorphous materials of all sorts, they were 1% high and 2% for 50 bond lengths, and 1% high and 13% for 53 coordination numbers. No formation energy or thermal conductivity was compared.", "properties": {"density": {"bar": "met", "least_change_taken_as_resolved": "12%"}, "Young's modulus": {"bar": "missed, with an error in a change of 21% (23% among films), against a bar of 11% and 64% for predicting no change", "least_change_taken_as_resolved": "26%"}, "refractive index": {"bar": "missed, with an error in a change of 4.1% among films, against a bar of 3.5% and 19% for predicting no change", "least_change_taken_as_resolved": "7%"}, "dielectric constant κ": {"bar": "missed, with an error in a change of 37% (45% among films), against a bar of 15% and 90% for predicting no change", "least_change_taken_as_resolved": "57%"}, "Tauc gap": {"bar": "missed, with an error in a change of 23%, against a bar of 9% and 39% for predicting no change", "least_change_taken_as_resolved": "26%"}, "mean bond length": {"bar": "missed, with an error in a change of 2.7% among films, against a bar of 2% and 22% for predicting no change", "least_change_taken_as_resolved": "4%"}, "mean coordination number": {"bar": "missed, with an error in a change of 13% (15% among films), against a bar of 10% and 69% for predicting no change", "least_change_taken_as_resolved": "17%"}}}, "atoms_in_the_cell": {"Al": 10, "O": 65, "Si": 25}, "density_g_per_cm3": 2.317, "youngs_modulus_gpa": 70.009, "mean_coordination": 4.0, "mean_bond_length_angstrom": 1.656, "formation_energy_ev_per_atom": -2.995, "static_dielectric_constant": 4.316, "refractive_index": 1.495, "tauc_gap_ev": 6.839, "bulk_modulus_gpa": 37.142, "shear_modulus_gpa": 29.518, "electronic_dielectric_constant": 2.209, "hse06_gap_between_levels_at_gamma_ev": 5.994, "failures": [], "structure_from_the_learned_potential": {"cubic_cell_side_angstrom": 11.355, "positions_angstrom": {"Al": [[3.27, 10.806, 9.892], [2.234, 5.928, 5.063], [6.828, 6.25, 8.111], [1.31, 8.717, 8.676], [6.094, 3.211, 4.397], [7.684, 7.638, 10.376], [1.029, 8.858, 5.6], [10.371, 10.011, 6.793], [8.37, 5.626, 5.248], [5.277, 6.547, 5.908]], "O": [[11.305, 9.3, 0.518], [6.832, 10.497, 8.878], [10.699, 2.924, 6.749], [6.699, 9.391, 6.47], [2.648, 7.775, 8.013], [0.909, 4.53, 5.326], [3.473, 8.562, 3.111], [4.292, 2.999, 7.657], [8.499, 2.768, 2.19], [9.03, 8.497, 10.856], [7.035, 6.026, 6.369], [4.491, 10.618, 11.055], [4.218, 7.106, 10.104], [1.48, 7.537, 1.759], [3.63, 3.096, 10.173], [9.098, 6.825, 4.269], [0.455, 5.172, 7.789], [7.895, 3.529, 11.05], [11.249, 8.115, 9.485], [2.872, 5.326, 8.809], [9.674, 5.219, 6.285], [11.099, 1.819, 9.972], [10.633, 3.8, 3.462], [6.393, 7.576, 0.144], [9.027, 9.524, 7.693], [1.234, 7.251, 5.148], [1.406, 10.04, 2.526], [3.737, 11.257, 3.212], [6.274, 3.417, 6.104], [10.441, 3.416, 0.564], [2.809, 5.849, 3.239], [9.181, 1.173, 0.238], [5.983, 0.04, 1.787], [0.8, 4.334, 10.241], [3.785, 5.746, 5.701], [5.077, 6.593, 7.771], [10.517, 8.493, 2.812], [0.628, 9.441, 7.222], [2.137, 3.427, 3.378], [0.509, 1.885, 4.736], [6.478, 4.172, 8.69], [8.644, 1.07, 9.133], [10.401, 0.32, 6.432], [5.684, 5.096, 11.131], [3.354, 0.815, 8.875], [3.446, 4.075, 1.284], [8.162, 9.172, 4.212], [7.89, 4.162, 4.2], [4.208, 1.612, 0.822], [1.835, 2.978, 8.292], [7.727, 5.904, 9.714], [10.342, 10.622, 9.961], [5.888, 10.327, 4.206], [4.121, 6.76, 1.296], [6.421, 1.597, 8.062], [4.834, 4.113, 3.58], [6.386, 1.027, 10.666], [2.006, 9.776, 9.805], [5.834, 7.717, 4.749], [1.634, 2.372, 0.394], [9.258, 1.97, 4.694], [2.205, 9.958, 4.987], [5.831, 1.588, 3.903], [7.2, 7.965, 8.646], [10.541, 9.06, 5.263]], "Si": [[9.569, 8.342, 4.118], [2.734, 10.006, 3.487], [5.098, 6.653, 0.022], [9.107, 3.177, 3.626], [7.072, 0.701, 9.225], [3.43, 4.313, 2.873], [9.867, 0.765, 10.153], [3.222, 2.782, 0.342], [7.47, 9.402, 7.866], [2.974, 7.27, 2.301], [5.293, 0.456, 0.396], [8.972, 2.72, 0.654], [5.362, 0.178, 3.299], [5.888, 3.023, 7.578], [10.486, 9.07, 10.51], [1.509, 4.491, 8.799], [6.94, 4.557, 10.268], [10.535, 1.684, 5.701], [3.654, 6.728, 8.637], [6.661, 9.099, 4.859], [11.029, 4.494, 6.571], [0.327, 2.968, 10.969], [0.477, 8.843, 1.929], [0.721, 3.354, 4.121], [3.278, 2.39, 8.739]]}}, "structure_relaxed_by_dft": {"cubic_cell_side_angstrom": 11.298, "positions_angstrom": {"Al": [[3.28, 10.745, 9.818], [2.2, 5.903, 5.041], [6.808, 6.172, 8.077], [1.326, 8.668, 8.623], [6.092, 3.223, 4.347], [7.659, 7.58, 10.348], [1.025, 8.843, 5.561], [10.301, 9.951, 6.771], [8.328, 5.615, 5.201], [5.244, 6.482, 5.874]], "O": [[11.261, 9.331, 0.479], [6.809, 10.428, 8.838], [10.627, 2.936, 6.773], [6.567, 9.294, 6.46], [2.675, 7.763, 7.947], [0.896, 4.518, 5.325], [3.44, 8.544, 3.081], [4.269, 3.013, 7.592], [8.461, 2.662, 2.2], [8.996, 8.474, 10.781], [7.003, 6.0, 6.326], [4.496, 10.547, 10.98], [4.231, 7.115, 10.057], [1.437, 7.525, 1.738], [3.62, 3.082, 10.114], [9.065, 6.81, 4.228], [0.444, 5.195, 7.783], [7.841, 3.462, 11.019], [11.227, 8.028, 9.439], [2.861, 5.326, 8.811], [9.616, 5.222, 6.258], [11.064, 1.81, 9.895], [10.596, 3.746, 3.449], [6.391, 7.517, 0.198], [8.945, 9.382, 7.593], [1.219, 7.242, 5.084], [1.361, 10.023, 2.541], [3.709, 11.234, 3.15], [6.277, 3.415, 6.054], [10.382, 3.355, 0.582], [2.76, 5.828, 3.223], [9.159, 1.099, 0.211], [5.992, 0.019, 1.776], [0.804, 4.317, 10.227], [3.744, 5.687, 5.68], [5.06, 6.515, 7.728], [10.398, 8.502, 2.739], [0.614, 9.381, 7.187], [2.16, 3.394, 3.413], [0.51, 1.86, 4.785], [6.462, 4.15, 8.639], [8.609, 1.087, 9.045], [10.318, 0.329, 6.493], [5.641, 5.058, 11.079], [3.351, 0.812, 8.813], [3.414, 4.059, 1.276], [8.088, 9.142, 4.23], [7.863, 4.155, 4.148], [4.224, 1.605, 0.822], [1.817, 2.989, 8.24], [7.715, 5.848, 9.699], [10.307, 10.55, 9.79], [5.806, 10.282, 4.208], [4.075, 6.716, 1.293], [6.369, 1.575, 7.997], [4.85, 4.149, 3.536], [6.378, 1.033, 10.602], [1.995, 9.739, 9.754], [5.77, 7.645, 4.691], [1.636, 2.324, 0.404], [9.197, 1.96, 4.723], [2.219, 9.941, 4.984], [5.803, 1.606, 3.86], [7.132, 7.887, 8.632], [10.496, 9.065, 5.201]], "Si": [[9.503, 8.338, 4.081], [2.714, 9.99, 3.469], [5.08, 6.622, 0.041], [9.069, 3.133, 3.616], [7.043, 0.695, 9.157], [3.422, 4.305, 2.863], [9.839, 0.748, 10.047], [3.219, 2.756, 0.34], [7.391, 9.305, 7.826], [2.93, 7.245, 2.288], [5.297, 0.442, 0.389], [8.924, 2.637, 0.66], [5.335, 0.191, 3.271], [5.863, 3.011, 7.517], [10.455, 9.027, 10.421], [1.5, 4.494, 8.781], [6.907, 4.507, 10.236], [10.466, 1.683, 5.743], [3.661, 6.709, 8.601], [6.573, 9.039, 4.839], [10.968, 4.502, 6.569], [0.334, 2.936, 10.929], [0.445, 8.841, 1.898], [0.735, 3.314, 4.138], [3.261, 2.389, 8.673]]}}, "run_times": ["melt and quench on the learned potential PET-MAD-S 1.6, 6 runs (100 to 103 atoms): 3,475 to 5,399 s each on 4 vCPUs (Intel Xeon).", "r²SCAN+rVV10 relaxation in VASP, 6 runs (100 to 103 atoms): 189 to 443 s each on 16 vCPUs (AMD EPYC, Intel Xeon).", "r²SCAN response to a field in VASP, 4 runs (100 to 103 atoms): 688 to 1,279 s each on 16 vCPUs (AMD EPYC, Intel Xeon).", "r²SCAN response to a field in VASP (again, by damped steps, as the Born charges had missed their sum rule), 2 runs (100 to 103 atoms): 985 to 1,087 s each on 16 vCPUs (Intel Xeon).", "r²SCAN+rVV10 force constants in VASP, 4 runs (100 to 103 atoms): 359 to 491 s each on 16 vCPUs (Intel Xeon).", "r²SCAN+rVV10 elastic constants in VASP, 6 runs (100 to 103 atoms): 582 to 829 s each on 16 vCPUs (AMD EPYC, Intel Xeon).", "HSE06 levels in VASP, 4 runs (100 to 103 atoms): 112 to 177 s each on 16 vCPUs (AMD EPYC, Intel Xeon).", "r²SCAN optical spectrum in VASP, 4 runs (100 to 103 atoms): 331 to 658 s each on 16 vCPUs (AMD EPYC, Intel Xeon)."]}